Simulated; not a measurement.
{"material": "amorphous Si₃₆As₂₄Te₄₀", "nominal_atomic_percent": {"As": 24.0, "Si": 36.0, "Te": 40.0}, "how_its_cells_were_made": "A learned potential (a NEP) cooled 6 melts of about 100 atoms (starting temperature 1200 K) at 0.7 K/ps, under 0.3 GPa, and another, PET-MAD, annealed them. VASP, in r²SCAN+rVV10 without spin, then relaxed each glass's atoms and volume at 0 K. The melts were cooled under a load, which was chosen to bring six trial glasses near their measured densities. So fast a quench leaves more disorder than a real glass has, and the composition may really crystallise or unmix.", "cell": "Number 6 of 6. One cell's values scatter about the glass's.", "atoms_in_the_cell": {"As": 24, "Si": 36, "Te": 40}, "structure": {"method": "A learned potential's quench, last relaxed in r²SCAN+rVV10 by our DFT code.", "cubic_cell_side_angstrom": 14.541, "positions_angstrom": {"As": [[1.76, 7.39, 6.6], [10.94, 2.39, 12.55], [11.43, 2.45, 3.09], [1.62, 12.72, 3.17], [5.24, 9.46, 13.99], [10.35, 6.19, 1.91], [8.53, 12.03, 7.94], [11.6, 10.72, 5.85], [11.4, 7.09, 7.45], [5.79, 13.31, 12.76], [6.67, 6.73, 1.72], [6.14, 3.78, 7.6], [13.5, 7.77, 4.29], [3.0, 6.51, 13.55], [9.23, 1.97, 4.16], [4.99, 11.94, 10.86], [6.3, 7.57, 8.6], [1.79, 11.2, 12.35], [8.21, 5.69, 5.47], [13.77, 3.87, 5.89], [12.42, 3.65, 14.14], [11.49, 5.72, 13.08], [11.19, 0.18, 0.79], [3.41, 8.27, 10.79]], "Si": [[3.95, 10.21, 12.14], [4.92, 5.87, 7.6], [11.85, 0.1, 9.57], [1.63, 7.83, 0.49], [13.59, 1.12, 8.29], [1.47, 13.37, 6.59], [9.71, 3.82, 5.65], [3.47, 6.15, 3.5], [11.79, 4.23, 4.68], [0.69, 9.71, 13.87], [0.16, 6.04, 5.42], [9.66, 9.51, 5.08], [7.91, 3.36, 2.76], [13.68, 6.62, 13.02], [6.29, 11.58, 14.4], [10.31, 3.15, 7.83], [10.75, 3.89, 1.32], [6.84, 8.71, 12.34], [12.77, 8.68, 6.38], [5.04, 5.16, 2.13], [7.11, 3.74, 9.78], [8.23, 5.64, 2.99], [1.06, 0.91, 9.61], [11.53, 6.43, 3.97], [4.39, 2.19, 8.03], [12.43, 0.71, 11.78], [5.62, 7.28, 10.89], [9.78, 1.03, 8.74], [14.45, 13.2, 0.26], [12.69, 3.27, 7.9], [2.11, 12.8, 14.04], [9.99, 7.23, 5.57], [10.64, 10.92, 8.01], [3.19, 0.23, 5.85], [8.98, 11.69, 1.94], [11.42, 4.29, 11.22]], "Te": [[5.53, 2.99, 3.37], [4.32, 9.3, 8.5], [13.97, 6.7, 0.98], [8.73, 14.41, 14.23], [3.44, 0.05, 3.39], [9.53, 9.33, 2.59], [8.56, 3.06, 0.33], [7.57, 10.72, 5.92], [3.12, 11.45, 1.39], [7.32, 10.72, 10.81], [3.5, 4.28, 0.31], [10.98, 13.04, 2.75], [12.05, 12.11, 9.74], [1.41, 4.75, 3.61], [9.45, 4.92, 9.49], [1.14, 5.28, 12.17], [9.39, 14.19, 6.66], [1.67, 13.05, 9.08], [8.99, 8.04, 13.21], [6.5, 12.19, 2.31], [13.76, 14.46, 6.06], [2.81, 8.43, 2.65], [12.23, 13.17, 13.32], [7.75, 1.32, 10.33], [10.39, 8.72, 9.24], [0.34, 1.14, 12.04], [14.16, 0.63, 1.65], [0.13, 8.93, 8.04], [13.8, 10.87, 1.13], [5.29, 14.5, 7.25], [1.81, 11.19, 5.37], [2.51, 5.61, 8.37], [4.99, 7.05, 5.35], [3.71, 0.13, 13.57], [3.11, 2.37, 10.22], [8.89, 11.49, 13.92], [5.88, 4.82, 11.7], [2.59, 2.61, 6.36], [13.38, 4.8, 9.77], [13.64, 8.91, 12.05]]}}, "density": {"method": "The volume that VASP's r²SCAN+rVV10 gave after the learned potential's quench.", "known_error": "It was about 4% under the measured density in 32 chalcogenide glasses and films.", "g_per_cm3": 4.27}, "thermal_conductivity": {"method": "Calculated by the harmonic theory of Allen and Feldman, in r²SCAN+rVV10 without spin, by our plane-wave PAW DFT code. That relaxed the cell's atoms again at its volume, to 0.003 eV/Å, and found its force constants by perturbation theory, at 300 eV and Γ. They were interpolated to 4×4×4 wavevectors, with the long-ranged forces of the Born charges. A mode's diffusivity sums its couplings to the others by the heat flux, and we gave that sum's delta function a Gaussian's standard deviation of 0.47 meV, which is four spacings of the lower half of the modes. The modes have Bose–Einstein statistics, and the structure is frozen at every temperature. Anharmonicity, the long free paths of sound waves, any electrons' heat and a film's interfaces are left out.", "known_error": "It usually reads low, and it failed its check on changes. For about 35 chalcogenide glasses and films at room temperature, it gave a median of about 0.75 of the measured value, and 0.6 to 1.15 for eight in ten. Most bulk selenides read about 0.7, as did Ge₂Sb₂Te₅, the best-measured film, while one laboratory's films and two Te-rich glasses mostly read high. It followed the changes among bulk Ge–Ga–Se glasses, but among like tellurides it did worse than assuming none. Other temperatures are unchecked, and many such glasses soften or crystallise below 600 K.", "at_300_k_w_per_m_k": 0.126, "along_x_y_and_z_at_300_k_w_per_m_k": [0.131, 0.12, 0.127], "by_temperature_w_per_m_k": {"100 K": 0.112, "150 K": 0.119, "200 K": 0.123, "250 K": 0.125, "300 K": 0.126, "400 K": 0.127, "500 K": 0.128, "600 K": 0.128}}, "dielectric_response": {"method": "Perturbation theory in r²SCAN+rVV10 by our DFT code, on one shifted k-point, with the ions' part from the harmonic modes at Γ. One soft mode can dominate that part in a cell.", "known_error": "These weren't checked against measurements, and defect levels in a quenched cell's gap can inflate them. In 99 chalcogenide cells the electronic constant was a median 6% above that of a method in VASP, and the static one 9%. In this cell, the program warned that the k-points may be too few for this response.", "electronic_dielectric_constant": 10.5, "static_dielectric_constant": 16.5, "mean_born_charges_e": {"As": -0.29, "Si": 1.37, "Te": -1.06}}, "run_times": ["r²SCAN+rVV10 relaxation, perturbation theory with a field and Allen–Feldman sums in our DFT code (100 atoms): 740 s on 16 vCPUs (AMD EPYC)."]}